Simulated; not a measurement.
{"film": "amorphous InGaZnO₄", "defect": "one added H", "method": "Plane-wave PAW DFT in VASP 6.6.1, with the potentials In_d, Ga_d_GW, Zn, O and H, at 450 eV, in a periodic amorphous cell of about 72 metal atoms, made self-consistent at the one k-point (¼, ¼, ¼). Each run begins with a rough one in PBEsol, which in a charged cell gives a BRMIX warning, as it starts from neutral atoms. Every run is a single point at a structure that r²SCAN relaxed in our DFT code, in a cell that a learned potential had quenched. A defect's structure is a minimum from a search about one site. It needn't be the lowest there, nor its charge the stable one. The cell has one defect for about 100 O, and a uniform background cancels any charge. Its O are matched to the perfect film's by the least movement, which also names any vacant site, and a distance from the defect is from the nearest of that site and its H. r²SCAN and LAK are meta-GGAs, and HSE06 is a screened hybrid. A shift is a core electron's binding energy, as XPS sees it, less its element's mean in the perfect cell. An initial-state shift has no hole, and is that of the depth of r²SCAN's 1s level, for the metals too. A shift with the hole comes from the cost in total energy of taking an electron from one atom's O 1s, In 3d, Ga 2p or Zn 2p shell and out of the cell, while the valence electrons relax, without spin, and the atoms and the other core electrons are held. That cost less the 1s level's depth is set against its mean over eight O, or two atoms of that metal, drawn at random from the perfect cell, and the difference is added to the initial-state shift. A defect's cell is aligned with the perfect one on the levels of the half of the atoms that lie furthest from the defect. The atoms described are any hydroxyl's O, the nearest metal to any H on metal and, where electrons are trapped, the nearby metal or pair of metals whose spheres gain most s electrons in r²SCAN. Beside an H, those must also match the metals that hold the electrons in our DFT code. If that leaves no O or no metal, the most changed one is added, which is that within 4 Å whose 1s level the defect moves most, up or down. In, Ga and Zn count as bonded to O within 2.65, 2.35 and 2.5 Å, and to H within 2.45, 2.2 and 2.25, and H to O within 1.3.", "film's_making": "The film is modelled by 8 cubic, periodic and stoichiometric cells of 168 atoms, with no surface and no hydrogen of their own. A learned potential cooled each from a melt, at 10 K/ps from 1,900 to 700 K, at no pressure. r²SCAN relaxed the cells to zero pressure, though a cube keeps a shear stress of about 1 GPa, and aged them: it put a vacancy (neutral, and +2) or a proton at each O, or a hydride beside each metal atom, relaxed, undid that and relaxed again, and kept any form that was over 0.04 eV lower with no O–O or metal–metal bond. A wider search can still find lower ones. A sputtered or ALD film isn't made so, and its structure may differ.", "known_errors": "An initial-state shift can have the wrong sign beside a defect: in our first 450 or so defects, r²SCAN's hole added 0.4 to 1.0 eV at a hydroxyl, and took 0.3 to 1.0 eV from a metal with trapped electrons, 0.2 ± 0.1 from a hydride's metal and 0.1 ± 0.2 from an O beside a vacancy. Beside a charged defect that was alone, with no free carriers, the shifts would be roughly 0.2 eV higher for each positive charge and lower for each negative one, which can be 100% of them, and that isn't added. The few drawn atoms leave the zero of the shifts with a hole unsure by about 0.04 eV, or 8% of a shift of 0.5 eV. In five defects' cells, a cutoff of 600 eV or four k-points moved r²SCAN's shifts by at most 0.01 eV, or 2% of their mean size. Between gases, such shifts were within about 5% of those of PySCF with all electrons, though each metal had only two or three gases. No larger cell was tried, and no second code has repeated a film.", "lab_check": "Against hydroxyls' measured O 1s shifts in eight crystalline hydroxides and oxyhydroxides, r²SCAN's were 14% (0.16 eV) off on average, mostly too small, which passes our bar of 25%. LAK's and HSE06's were 12% off. In amorphous InGaZnO₄, ZnGa₂O₄ and ZnAl₂O₄, seven separations of O 1s from a metal's line, less the same in that metal's own oxide, were 92% (0.23 eV) off in r²SCAN, which misses that bar, though the sources themselves scatter by 0.1 to 0.3 eV. The shifts of metal–metal bonds in GaSe and InSe had the right sign and were 33% too small, but are too few for a test. No shift at a vacancy or a hydride was checked.", "series": "XPS shifts: added H atoms in amorphous InGaZnO₄", "cell": {"name": "cell 1, site 162", "atoms_with_no_defect": "In24 Ga24 Zn24 O96", "side_Å": 12.93, "film's_density_g/cm³": 5.84}, "charge": "+1", "hydrogen_is": "a hydroxyl", "atoms_within_4_Å_of_the_defect_or_described_below,_by_their_numbers_in_this_cell,_xyz_in_Å": "H 168: 0.00 0.00 0.00; O 93: -0.98 -0.10 -0.03; O 152: 1.66 0.00 -0.71; In 4: -0.98 1.53 -1.69; In 9: 2.34 0.61 1.18; In 16: -1.37 -2.30 0.42; Ga 36: -2.30 1.05 1.00; Ga 33: 1.73 -1.80 -1.20; O 79: -1.14 2.57 0.15; O 116: 1.42 -0.95 2.25; O 149: 0.69 -2.79 -0.08; O 162: 1.24 2.01 2.16; O 108: -3.01 -0.83 1.31; O 125: 0.77 2.13 -2.59; O 96: -1.47 0.19 -3.12; In 10: 2.60 1.33 -2.14; O 83: 1.18 -1.83 -2.94; Ga 24: 0.13 -1.21 3.51; O 84: -1.19 -2.31 2.70; O 158: -1.76 -2.88 -1.63; In 1: 0.50 3.61 1.13; O 134: 3.50 1.91 -0.10", "about_this_form": ["The perfect film here is a lower form of the cell, to which the search for this defect led, though the drawn atoms are the first form's."], "atoms": [{"line": "O 1s of atom 93", "is": "a hydroxyl's O", "neighbours_(and_how_many_O_each_metal_has)": "Ga at 2.02 Å (5 O), In at 2.28 Å (6 O), In at 2.33 Å (5 O); H at 0.983 Å", "from_the_defect_Å": 0.98, "in_the_perfect_film": "Ga at 1.85 Å (4 O), In at 2.13 Å (5 O), In at 2.22 Å (6 O)", "moved_from_there_Å": 0.26, "initial-state_shift_in_r²SCAN_eV": 1.07, "of_which_the_change_from_the_perfect_film_eV": 1.28, "shift_with_the_hole_eV": {"r²SCAN": 1.57, "LAK": 1.72, "HSE06": 1.6}}, {"line": "Ga 2p of atom 36", "is": "the most changed metal within 4 Å", "neighbours": "O at 1.87, 1.88, 2.02, 2.03 and 2.09 Å; nearest metal In at 3.03 Å", "from_the_defect_Å": 2.71, "in_the_perfect_film": "O at 1.85, 1.86, 1.89 and 1.94 Å; nearest metal In at 3.01 Å", "moved_from_there_Å": 0.38, "initial-state_shift_in_r²SCAN_eV": 0.49, "of_which_the_change_from_the_perfect_film_eV": 0.39, "shift_with_the_hole_eV": {"r²SCAN": 0.47, "LAK": 0.52, "HSE06": 0.51}}], "other_atoms_within_4_Å": {"columns": "the atom (and its neighbours), its distance from the defect in Å, its initial-state shift in r²SCAN, and the change in that from the perfect film, in eV", "rows": ["O 152 (In2Ga) 1.80 0.28 0.25", "In 4 (5 O) 2.48 0.10 0.38", "In 9 (5 O) 2.69 -0.08 0.13", "In 16 (6 O) 2.71 0.30 0.07", "Ga 33 (4 O) 2.77 -0.12 0.10", "O 79 (In3Ga, was In3) 2.81 0.17 0.48", "O 116 (InGaZn) 2.82 -0.32 0.07", "O 149 (InGaZn) 2.88 -0.16 0.05", "O 162 (In2Zn) 3.20 -0.11 0.13", "O 108 (In2GaZn) 3.39 0.00 0.07", "O 125 (In2Zn) 3.45 -0.19 0.19", "O 96 (In3Zn) 3.45 -0.25 0.15", "In 10 (5 O) 3.62 0.16 0.21", "O 83 (GaZn3) 3.65 -0.22 0.02", "Ga 24 (4 O) 3.71 -0.05 0.05", "O 84 (In2GaZn) 3.74 0.34 0.05", "O 158 (In3Zn) 3.75 -0.26 0.04", "In 1 (5 O) 3.82 -0.17 0.28", "O 134 (In2GaZn) 3.99 0.48 0.19"]}, "initial-state_shifts_in_r²SCAN_of_the_cell's_95_O_other_than_a_hydroxyl's": {"mean_change_from_the_perfect_film_of_the_12_within_4_Å_eV": 0.14, "greatest_eV": {"here": 0.84, "at_the_same_sites_in_the_perfect_film": 0.89}, "number_over_+0.8_eV": {"here": 1, "at_the_same_sites_in_the_perfect_film": 1}}, "rough_addition_to_the_shifts_beside_the_defect_if_it_were_alone,_with_no_background_or_free_carriers,_as_a_point_charge_in_the_film's_calculated_static_permittivity_eV": 0.2, "mean_seconds_for_one_hole_on_16_vCPUs,_with_the_last_two_starting_from_r²SCAN's_orbitals": {"the start in PBEsol": 306, "r²SCAN": 512, "LAK": 590, "HSE06": 3062}, "run_times": ["r²SCAN ground state, with core levels and field gradients, in VASP, 2 runs (168 to 169 atoms): 487 to 527 s each on 16 vCPUs (Intel Xeon).", "single points with a core hole in r²SCAN, then LAK, then HSE06, in VASP, 2 runs (169 atoms): 3,777 to 5,167 s each on 16 vCPUs (AMD EPYC).", "LAK ground state, with core levels and field gradients, in VASP (169 atoms): 885 s on 16 vCPUs (AMD EPYC).", "HSE06 ground state, with core levels and field gradients, in VASP (169 atoms): 3,443 s on 16 vCPUs (AMD EPYC)."]}